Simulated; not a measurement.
{"formula": "BaMg2Tl2", "space_group": "I4/mmm", "property": "electric field gradients and quadrupole couplings", "method": {"name": "r²SCAN", "program": "dft", "known_error": "In our tests on 74 crystals, 83 quadrupole couplings of various elements lay typically 10% from the measured ones, and within 25% four times in five, though small ones can be far off."}, "notes": ["The gradients are for atoms at rest. Vzz is the tensor's principal value of largest size. A coupling is the size of eQVzz/h, for the isotope's tabulated quadrupole moment Q (Stone, IAEA, INDC(NDS)-0833, 2021).", "Spin–orbit coupling is left out, which can move the gradients at and beside Tl. In our tests it moved some heavy elements' by next to nothing, and Bi's in Bi₂Se₃ by over half.", "We haven't compared a gradient at Tl with measurement, so the known error doesn't cover it."], "caution": "Some of these results are doubtful; see the notes after them.", "structure": {"cell": {"a": 4.89, "c": 12.623}, "sites": [["Ba", "2a", 0, 0, 0], ["Mg", "4d", 0, 0.5, 0.25], ["Tl", "4e", 0, 0, 0.3806]], "relaxed_in": "r²SCAN", "starting_structure": "a calculated one from the Open Quantum Materials Database"}, "values": {"sites": {"Ba": {"Vzz_1e21_V_per_m2": 4.23, "asymmetry": 0.0, "isotope": "137Ba", "quadrupole_coupling_size_MHz": 24.1, "highest_NQR_line_MHz": 12.1}, "Mg": {"Vzz_1e21_V_per_m2": -0.17, "asymmetry": 0.0, "Vzz_axis": "along c", "isotope": "25Mg", "quadrupole_coupling_size_MHz": 0.828, "highest_NQR_line_MHz": 0.248}, "Tl": {"Vzz_1e21_V_per_m2": 14.5, "asymmetry": 0.0}}}, "ground_state": {"method": "r²SCAN", "program": "dft", "energy_above_hull_meV_per_atom": 0, "magnetic_order": "none"}, "notes_on_the_results": {"notes": ["At Mg, a coarser mesh of k-points changes the gradient by 6%.", "At Ba and Tl, a coarser mesh of k-points may change the gradient by up to a quarter, or by 0.04 × 10²¹ V/m² where it is small."]}, "run_times": {"this_property": ["r²SCAN single point with electric field gradients (5 atoms, 3,087 k-points): 10 s on 16 vCPUs (Intel Xeon).", "r²SCAN single point with electric field gradients (5 atoms, 1,600 k-points): 9 s on 4 vCPUs (AMD EPYC).", "Together these used 3.3 vCPU-minutes."]}}